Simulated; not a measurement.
{"formula": "La3Rh2Si3", "space_group": "Cmcm", "property": "relaxed structure and formation energy", "method": {"name": "r²SCAN", "program": "dft", "known_error": "On alloys and other crystals with few anions or none in our tests, it missed measured formation enthalpies by 0.05 eV per atom and volumes by 1.5% on average. Its competing phases and elements may have used any of our builds. Put on one zero, their energies agreed within 0.13 meV per atom in nine of ten, but about one magnetic run in fifty ended in another state."}, "notes": ["A learned potential took the relaxation's first steps, and DFT finished it. No distortion of lower symmetry was looked for, except any that an order of spins or orbitals brings, so the crystal may be unstable against one.", "The hull is built from a list of measured and predicted phases of these elements, in the same method. Most of those were relaxed by a learned potential and then loosely by DFT, which in a few left the potential's cell as it was.", "In our tests the cohesive energies of 22 transition metals missed by 0.4 eV per atom on average, and a compound carries its elements' errors in proportion.", "The states at the Fermi level are averaged over about 0.1 eV.", "A label such as La1 counts that element's sites, in the structure's order.", "The formation energy is relative to double hcp La, fcc Rh and diamond Si.", "Our list of phases has no other structure of this formula, so none was compared."], "structure": {"cell": {"a": 4.253, "b": 11.592, "c": 14.531}, "sites": [["La", "4c", 0, 0.151, 0.25], ["La", "8f", 0, 0.4267, 0.1084], ["Rh", "8f", 0, 0.2747, 0.5736], ["Si", "4c", 0, 0.8365, 0.25], ["Si", "8f", 0, 0.1342, 0.046]], "relaxed_in": "r²SCAN", "before_relaxation": {"source": "a guess, made by putting other elements into another crystal's structure, and relaxing or resizing it with learned potentials", "space_group": "Cmcm", "cell": {"a": 4.236, "b": 11.553, "c": 14.498}, "sites": [["La", "4c", 0, 0.1479, 0.25], ["La", "8f", 0, 0.43, 0.1092], ["Rh", "8f", 0, 0.2752, 0.5752], ["Si", "4c", 0, 0.835, 0.25], ["Si", "8f", 0, 0.1331, 0.0449]]}}, "values": {"formation_energy_eV_per_atom": -0.9, "energy_above_hull_meV_per_atom": 93, "cohesive_energy_eV_per_atom": 5.48, "band_gap_eV": 0.0, "states_at_fermi_level_per_eV_per_atom": 0.64, "unenhanced_sommerfeld_coefficient_mJ_per_K2_per_mol_of_atoms": 1.52, "density_g_per_cm3": 6.55, "volume_Å3_per_atom": 22.39, "magnetic_order": "none", "dimensions_of_bonding": 3, "is_polar": false, "nearest_neighbours_Å": {"Rh–Si": 2.38, "La–Si": 2.97}, "neighbours": {"La1": "5 Si (2 at 2.97, 2 at 3.03 and 1 at 3.64 Å), 4 Rh at 3.44 Å and 6 La (2 at 3.80 and 4 at 3.94 Å)", "La2": "7 Si at 3.14 to 3.51 Å, 4 Rh (1 at 3.18, 2 at 3.20 and 1 at 3.50 Å) and 4 La (1 at 3.58, 1 at 3.80 and 2 at 3.94 Å)", "Rh": "4 Si (1 at 2.38, 2 at 2.41 and 1 at 2.87 Å), 2 Rh at 3.07 Å and 6 La at 3.18 to 3.50 Å", "Si1": "2 Rh at 2.87 Å and 7 La (2 at 3.03, 4 at 3.14 and 1 at 3.64 Å)", "Si2": "3 Rh (1 at 2.38 and 2 at 2.41 Å) and 5 La (1 at 2.97, 2 at 3.17 and 2 at 3.34 Å) [1 more La at 3.51 Å]"}, "shortest_distances_of_other_pairs_Å": {"Si–Si": 3.39}, "lowest_mixture_of_other_formulas": [{"formula": "LaRhSi", "space_group": "P2_13", "share_of_atoms": 0.675, "formation_energy_eV_per_atom": -1.054, "structure_is_from": "the Materials Project"}, {"formula": "La4Si3", "space_group": "I-43d", "share_of_atoms": 0.175, "formation_energy_eV_per_atom": -0.762, "structure_is_by_analogy": true}, {"formula": "La2RhSi3", "space_group": "P6/mmm", "share_of_atoms": 0.15, "formation_energy_eV_per_atom": -0.989, "structure_is_from": "the Materials Project"}], "energy_above_that_mixture_meV_per_atom": 93}, "notes_on_the_results": {"notes": ["The relaxed crystal is itself among the listed phases, one built by analogy with a form of Y₃Rh₂Si₃.", "No lower state came from starting with parallel or opposed spins."]}, "run_times": {"relaxation_and_ground_state": ["The learned potential PET-MAD, first guess at the structure, which DFT may not use (16 atoms): 13 s on 4 vCPUs (AMD EPYC).", "r²SCAN single point, 2 runs (16 atoms): 18 s (96 k-points, light settings) and 31 s (24 k-points, spin-polarised) on 4 vCPUs.", "r²SCAN single point, 9 runs: from 12 s (16 atoms, 96 k-points, spin-polarised, light settings) to 27 s (32 atoms, 48 k-points, spin-polarised, light settings) on 16 vCPUs, summing to 2.5 min.", "r²SCAN relaxation (16 atoms, 180 k-points, 6 steps): 25 s on 16 vCPUs (AMD EPYC).", "r²SCAN single point with band energies (16 atoms, 180 k-points, bands at 150 k-points): 30 s on 16 vCPUs (AMD EPYC).", "Together these used 59 vCPU-minutes."]}}